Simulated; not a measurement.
{"material": "amorphous SiO₂/largely crystalline HfO₂ with an oxide layer of 50% Be and 50% Nb, at 10.9×10¹⁴ cations/cm²", "family": "thinner and thicker dipole layers between amorphous silica and largely crystalline hafnia", "design": {"dopant": "Nb", "codopant": "Be", "share": 50, "cations": 12}, "added_cations_1e14_per_cm2": {"Be": 5.44, "Nb": 5.44}, "method": "Learned potentials made this structure. NEP89 quenched the two films, and PET-MAD relaxed them, and then, with every mass set to 25 u, melted the middle of the stack at 5000 K, held it at 3200 K for 4.5 ps, cooled it to 1400 K in 9 ps and then to 100 K, and relaxed it. r²SCAN at 500 eV (PAW, Γ point, dipole correction) then relaxed it for up to 12 steps, towards 0.12 eV/Å. Atoms tagged 0 stayed where the potentials put them, and those tagged 2 moved as one body. The undoped stacks' and crystalline oxides' values were calculated beforehand in the DFT code, with the same PAW files. A threshold shift is the vacuum step of a blank, which is the same stack with a layer of HfO₂, less this stack's. The blank's layer has as many cations as this one. What HSE06 adds to the blank is taken from a blank with eight. No cell was tested for whether bonds still join the silica to the hafnia.", "check_against_measurements": "At this dose the method failed its check. With La, Al and Y, mean shifts from the blank were 0.37 V off, where predicting no shift gives 0.29, though the three came out in the measured order. From the stack with no layer, which wasn't the check's zero, they were 0.20 V off. The measured values were interpolated or scaled from other doses, and the other elements and quantities are unchecked at this one. No measured shift was compared for Be. No measured shift was compared for Nb.", "limits": "There is no silicon channel, gate metal or fixed charge, and the layer was put at the interface by hand. The potentials have no explicit long-range electrostatics. PET-MAD's energies favour large dipoles more than r²SCAN's do, so it probably exaggerates differences between layers. The slab's free faces can set its gap. The melt's height is fixed by an assumed volume for each oxide, which the added thickness mostly repeats.", "note": "This is one small glass. Its step scatters from glass to glass by 0.6 to 1.2 V, depending on the layer, so only the mean of many is a prediction. A state's shares are as the DFT code divides it among the atoms, and another division would give other shares.", "zero_of_the_shifts": "The blank only adds HfO₂ to HfO₂, which should shift nothing, yet its vacuum step lies 0.41 ± 0.05 V from that of the stack with no layer, for an unknown cause. So the zero of these shifts is unsure by about that much, and those from the blank were mostly more negative than the measured ones. This layer's mean shift is negative from the blank and positive from the stack with no layer, so the calculation doesn't show which way it moves a threshold.", "threshold_shift_of_all_cells_V": {"mean": -0.128, "standard_error": 0.07, "cells": 126, "mean_from_the_stack_with_no_layer": 0.292}, "r2SCAN": {"vacuum_step_hafnia_less_silica_eV": -1.537, "slab_gap_eV": 3.236, "highest_filled_state_shares": {"Si": 0.01, "O": 0.94, "Hf": 0.03, "Be": 0.0, "Nb": 0.01}, "lowest_empty_state_shares": {"Si": 0.0, "O": 0.33, "Hf": 0.03, "Be": 0.0, "Nb": 0.63}, "threshold_shift_V": -0.225, "largest_force_left_eV_per_angstrom": 0.105, "dopants": {"Be": {"effective_coordination_number": 3.16, "oxygen_bond_angstrom": 1.574, "share_of_its_oxygens_on_Si": 0.14, "share_of_its_oxygens_on_Hf": 0.57}, "Nb": {"effective_coordination_number": 4.22, "oxygen_bond_angstrom": 1.885, "share_of_its_oxygens_on_Si": 0.3, "share_of_its_oxygens_on_Hf": 0.26}}, "Si_O_Si_bridges": 44, "oxygens_on_one_Si": 8, "O_O_bonds": 0}, "structure_from_the_learned_potentials": {"cell_angstrom": [10.5, 10.5, 30.0], "elements": "Si O O Si O O O O O O O O O O Si O O O O Si O Si O Si O O O Si O O Si O Si Si O O O O O Si O O Si Si Si Si Si O O O O O O Si Si O O O Si Si Si Si O O O O O O Si Si O O O O Hf O O Hf Hf O O Hf O O O O O Hf Hf O O Hf Hf O O Hf O O O O O Hf O O O Hf Hf Hf O O Hf O O O Hf O O O O O O O O Hf O Hf Hf Hf Hf O O O O O O O O Hf Hf Hf Hf O O O O O O Be Nb O O O O Be Be O O O Nb O Nb Be Nb O O O O Be O Nb Be Nb O O O O O", "tags": "100111110011010010000000101011011001100100010100000110010011110011111001221221222221111112221121211121212221121212221122112211212111221212221111111111111111111111111111111111111", "positions_angstrom": [[5.631, 5.383, 10.022], [6.033, 1.217, 6.419], [3.886, 8.082, 8.735], [3.105, 4.533, 11.846], [0.148, 1.449, 12.092], [0.616, 6.78, 11.91], [0.116, 0.556, 9.502], [6.004, 6.822, 10.676], [4.447, 2.524, 8.146], [1.002, 2.716, 5.382], [3.214, 3.008, 12.517], [6.91, 4.476, 10.444], [8.086, 0.843, 8.105], [1.397, 7.94, 9.795], [3.244, 1.565, 8.675], [6.092, 9.52, 7.951], [1.645, 4.485, 11.151], [9.304, 9.105, 8.154], [6.905, 5.936, 6.148], [1.547, 9.244, 5.986], [5.449, 5.414, 8.398], [9.769, 4.477, 8.615], [0.288, 3.91, 7.515], [2.596, 6.413, 6.109], [5.128, 8.765, 12.998], [10.462, 9.365, 5.707], [8.7, 10.328, 10.62], [6.982, 0.121, 7.121], [7.832, 1.673, 15.936], [4.278, 4.791, 10.751], [2.14, 1.703, 5.997], [7.956, 2.628, 11.909], [4.118, 9.383, 11.92], [4.805, 9.402, 8.922], [7.857, 9.764, 6.053], [9.059, 3.353, 9.537], [9.554, 3.069, 17.309], [8.753, 5.523, 7.925], [1.642, 5.239, 5.511], [3.851, 1.779, 11.655], [5.622, 3.816, 6.246], [9.032, 7.354, 6.09], [8.516, 5.862, 6.361], [6.963, 0.56, 15.035], [4.952, 2.414, 6.595], [10.253, 0.231, 11.097], [9.152, 8.893, 6.518], [4.192, 6.049, 6.089], [2.104, 0.169, 5.445], [2.278, 7.878, 5.404], [9.487, 4.816, 5.5], [3.057, 1.881, 10.239], [0.466, 9.438, 11.755], [5.515, 5.344, 6.762], [2.284, 7.912, 8.486], [5.001, 9.547, 10.537], [2.138, 6.531, 7.664], [2.01, 1.713, 7.633], [9.134, 10.479, 9.019], [1.334, 8.139, 11.385], [0.302, 5.393, 11.126], [8.306, 3.832, 10.912], [3.814, 0.082, 8.513], [1.738, 9.137, 7.589], [0.054, 5.535, 9.554], [7.074, 0.752, 13.424], [2.86, 8.364, 11.851], [5.453, 1.971, 11.622], [6.645, 2.15, 12.718], [0.465, 4.179, 5.924], [3.65, 2.209, 5.647], [3.518, 0.346, 12.32], [7.287, 10.074, 24.551], [2.039, 3.063, 24.569], [7.503, 8.449, 20.472], [2.039, 10.068, 24.557], [4.482, 6.56, 24.618], [2.27, 8.306, 20.465], [5.911, 3.063, 23.077], [9.726, 3.067, 24.615], [7.286, 3.071, 24.545], [0.666, 10.069, 23.085], [9.728, 6.57, 24.609], [3.384, 6.503, 20.864], [8.622, 6.652, 20.446], [8.711, 10.061, 20.689], [6.311, 3.048, 20.903], [5.12, 3.207, 19.031], [7.474, 4.928, 20.538], [2.038, 6.57, 24.567], [4.482, 3.058, 24.613], [0.668, 3.07, 23.094], [2.216, 4.827, 20.523], [7.932, 7.853, 13.29], [10.051, 4.818, 22.799], [4.654, 9.828, 18.519], [2.075, 8.316, 22.605], [0.924, 10.075, 20.961], [6.134, 10.006, 20.977], [7.682, 9.642, 15.367], [7.323, 8.318, 22.6], [10.133, 6.741, 19.112], [10.05, 8.319, 22.793], [0.827, 6.518, 20.899], [2.078, 4.821, 22.612], [8.581, 8.318, 24.182], [3.331, 1.311, 24.19], [7.285, 1.094, 20.248], [8.883, 8.512, 18.664], [7.325, 4.826, 22.596], [2.625, 1.275, 20.507], [4.482, 10.061, 24.615], [6.143, 6.624, 21.042], [9.728, 10.068, 24.608], [8.578, 1.318, 24.179], [7.322, 1.319, 22.593], [0.841, 8.395, 19.003], [3.617, 8.044, 18.856], [10.05, 1.322, 22.795], [4.795, 1.312, 22.794], [3.447, 9.952, 20.474], [9.06, 4.034, 19.769], [4.8, 4.814, 22.802], [3.33, 8.31, 24.191], [0.909, 4.105, 13.703], [4.85, 6.569, 19.466], [8.578, 4.818, 24.182], [10.22, 10.227, 19.292], [5.912, 10.064, 23.083], [0.864, 3.119, 20.924], [6.895, 10.412, 18.612], [9.3, 5.778, 17.51], [2.075, 1.323, 22.605], [4.798, 8.312, 22.8], [4.893, 3.496, 16.968], [7.288, 6.57, 24.561], [7.033, 2.539, 18.572], [0.669, 6.569, 23.09], [5.917, 6.564, 23.088], [3.334, 4.812, 24.195], [7.237, 8.851, 17.272], [9.262, 1.663, 19.588], [2.956, 10.246, 17.275], [1.182, 5.185, 18.717], [1.388, 1.077, 18.958], [1.881, 1.306, 14.961], [5.852, 5.976, 13.524], [7.944, 8.161, 14.759], [6.314, 3.09, 15.835], [9.396, 4.77, 11.7], [3.215, 5.586, 15.899], [7.418, 4.544, 16.105], [6.245, 7.957, 18.913], [8.599, 2.901, 18.546], [10.03, 4.484, 17.023], [7.776, 7.29, 16.032], [3.469, 3.173, 20.522], [5.385, 9.159, 16.837], [1.81, 5.696, 14.514], [10.356, 0.437, 17.06], [0.78, 2.251, 13.733], [8.091, 5.878, 16.519], [2.449, 4.589, 17.269], [0.848, 4.803, 16.195], [6.194, 5.057, 19.022], [6.221, 3.19, 13.911], [3.052, 5.63, 13.025], [9.368, 1.877, 16.309], [1.034, 7.217, 14.603], [1.701, 0.955, 16.907], [10.046, 2.908, 20.179], [6.318, 7.306, 12.556], [2.365, 2.764, 17.213], [4.409, 1.315, 19.095], [5.563, 1.164, 15.546], [3.666, 4.949, 18.801], [9.907, 2.103, 14.816]]}, "structure_after_r2SCAN": {"cell_angstrom": [10.5, 10.5, 30.0], "elements": "Si O O Si O O O O O O O O O O Si O O O O Si O Si O Si O O O Si O O Si O Si Si O O O O O Si O O Si Si Si Si Si O O O O O O Si Si O O O Si Si Si Si O O O O O O Si Si O O O O Hf O O Hf Hf O O Hf O O O O O Hf Hf O O Hf Hf O O Hf O O O O O Hf O O O Hf Hf Hf O O Hf O O O Hf O O O O O O O O Hf O Hf Hf Hf Hf O O O O O O O O Hf Hf Hf Hf O O O O O O Be Nb O O O O Be Be O O O Nb O Nb Be Nb O O O O Be O Nb Be Nb O O O O O", "tags": "100111110011010010000000101011011001100100010100000110010011110011111001221221222221111112221121211121212221121212221122112211212111221212221111111111111111111111111111111111111", "positions_angstrom": [[5.63, 5.343, 10.019], [6.033, 1.217, 6.419], [3.886, 8.082, 8.735], [3.11, 4.478, 11.836], [0.193, 1.406, 12.092], [0.619, 6.744, 11.91], [0.127, 0.541, 9.498], [5.985, 6.787, 10.67], [4.447, 2.524, 8.146], [1.002, 2.716, 5.382], [3.242, 2.958, 12.522], [6.907, 4.435, 10.446], [8.086, 0.843, 8.105], [1.393, 7.921, 9.79], [3.244, 1.565, 8.675], [6.092, 9.52, 7.951], [1.645, 4.44, 11.15], [9.304, 9.105, 8.154], [6.905, 5.936, 6.148], [1.547, 9.244, 5.986], [5.449, 5.414, 8.398], [9.769, 4.477, 8.615], [0.288, 3.91, 7.515], [2.596, 6.413, 6.109], [5.131, 8.707, 13.002], [10.462, 9.365, 5.707], [8.707, 10.323, 10.62], [6.982, 0.121, 7.121], [7.929, 1.474, 15.932], [4.278, 4.734, 10.735], [2.14, 1.703, 5.997], [7.969, 2.574, 11.899], [4.124, 9.335, 11.924], [4.805, 9.402, 8.922], [7.857, 9.764, 6.053], [9.059, 3.34, 9.525], [9.636, 2.862, 17.328], [8.753, 5.523, 7.925], [1.642, 5.239, 5.511], [3.877, 1.726, 11.661], [5.622, 3.816, 6.246], [9.032, 7.354, 6.09], [8.516, 5.862, 6.361], [7.057, 0.385, 15.015], [4.952, 2.414, 6.595], [10.268, 0.204, 11.091], [9.152, 8.893, 6.518], [4.192, 6.049, 6.089], [2.104, 0.169, 5.445], [2.278, 7.878, 5.404], [9.487, 4.816, 5.5], [3.085, 1.86, 10.247], [0.457, 9.397, 11.744], [5.515, 5.344, 6.762], [2.284, 7.912, 8.486], [5.0, 9.529, 10.54], [2.138, 6.531, 7.664], [2.01, 1.713, 7.633], [9.137, 10.477, 9.02], [1.333, 8.101, 11.379], [0.302, 5.352, 11.137], [8.306, 3.789, 10.91], [3.814, 0.082, 8.513], [1.738, 9.137, 7.589], [0.055, 5.518, 9.567], [7.158, 0.635, 13.408], [2.859, 8.326, 11.845], [5.482, 1.887, 11.658], [6.695, 2.044, 12.735], [0.465, 4.179, 5.924], [3.65, 2.209, 5.647], [3.517, 0.298, 12.328], [7.359, 9.838, 24.558], [2.111, 2.827, 24.575], [7.58, 8.214, 20.475], [2.111, 9.832, 24.563], [4.554, 6.324, 24.624], [2.348, 8.089, 20.475], [5.983, 2.827, 23.084], [9.798, 2.831, 24.621], [7.358, 2.835, 24.551], [0.738, 9.833, 23.091], [9.8, 6.334, 24.615], [3.462, 6.284, 20.878], [8.698, 6.42, 20.432], [8.781, 9.836, 20.685], [6.401, 2.812, 20.905], [5.172, 2.986, 19.046], [7.552, 4.697, 20.548], [2.111, 6.334, 24.574], [4.554, 2.822, 24.619], [0.74, 2.834, 23.1], [2.291, 4.61, 20.526], [7.948, 7.71, 13.279], [10.124, 4.582, 22.806], [4.707, 9.622, 18.505], [2.147, 8.08, 22.612], [0.986, 9.838, 20.969], [6.211, 9.764, 20.972], [7.732, 9.45, 15.35], [7.395, 8.082, 22.606], [10.215, 6.528, 19.108], [10.122, 8.083, 22.8], [0.896, 6.297, 20.905], [2.15, 4.585, 22.618], [8.653, 8.082, 24.188], [3.403, 1.075, 24.197], [7.346, 0.861, 20.241], [8.963, 8.301, 18.659], [7.397, 4.59, 22.602], [2.693, 1.061, 20.514], [4.554, 9.825, 24.622], [6.22, 6.396, 21.051], [9.8, 9.832, 24.614], [8.65, 1.082, 24.186], [7.394, 1.083, 22.6], [0.928, 8.173, 19.002], [3.702, 7.836, 18.878], [10.122, 1.086, 22.802], [4.867, 1.076, 22.8], [3.511, 9.739, 20.484], [9.129, 3.804, 19.762], [4.872, 4.578, 22.809], [3.403, 8.074, 24.197], [0.957, 4.003, 13.718], [4.93, 6.352, 19.479], [8.65, 4.582, 24.189], [10.296, 9.995, 19.295], [5.984, 9.828, 23.089], [0.933, 2.885, 20.91], [6.951, 10.188, 18.606], [9.396, 5.567, 17.494], [2.147, 1.087, 22.612], [4.871, 8.076, 22.806], [4.931, 3.295, 16.991], [7.36, 6.334, 24.568], [7.089, 2.319, 18.543], [0.741, 6.333, 23.097], [5.989, 6.328, 23.094], [3.406, 4.576, 24.202], [7.307, 8.641, 17.266], [9.322, 1.438, 19.578], [3.028, 10.056, 17.256], [1.273, 4.998, 18.717], [1.459, 0.822, 18.966], [1.995, 1.242, 14.983], [5.823, 5.882, 13.47], [7.995, 7.972, 14.754], [6.384, 2.879, 15.888], [9.395, 4.726, 11.705], [3.305, 5.421, 15.914], [7.468, 4.35, 16.137], [6.355, 7.699, 18.903], [8.656, 2.678, 18.544], [10.136, 4.269, 17.048], [7.867, 7.084, 16.017], [3.548, 2.957, 20.552], [5.449, 8.906, 16.845], [1.885, 5.568, 14.56], [10.434, 0.257, 17.027], [0.868, 2.152, 13.746], [8.182, 5.67, 16.504], [2.562, 4.388, 17.274], [0.954, 4.567, 16.214], [6.266, 4.826, 19.05], [6.278, 3.037, 13.968], [3.06, 5.566, 13.023], [9.455, 1.682, 16.31], [1.087, 7.072, 14.686], [1.772, 0.771, 16.897], [10.129, 2.68, 20.14], [6.309, 7.236, 12.55], [2.43, 2.556, 17.338], [4.494, 1.094, 19.128], [5.659, 0.962, 15.564], [3.743, 4.732, 18.834], [10.006, 1.956, 14.834]]}, "run_times": ["melt and quench of 2 cells with the learned potential PET-MAD, 64 runs (177 atoms): 2,100 to 5,420 s each on 4 vCPUs (AMD EPYC, Intel Xeon).", "r²SCAN relaxation, 127 runs (177 atoms): 115 to 738 s each on 16 vCPUs (AMD EPYC, Intel Xeon).", "HSE06 single point, 4 runs (177 atoms): 435 to 541 s each on 16 vCPUs (AMD EPYC)."]}